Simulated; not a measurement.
{"step": "AlH(Cp)* → Al(Cp)* + H*", "abbreviations": {"Cp": "cyclopentadienyl, C5H5"}, "face": "Ni₂Al₃(10-11)", "about": "Part of a network of reactions for the thermal atomic layer deposition of Ni2Al3 on itself. The slab was cut from the crystal at rev-vdW-DF2's lattice (a = 4.023, c = 4.895 Å), and is 8.5 Å thick, with its lowest 56% of atoms held and Al outermost. In rev-vdW-DF2 it had the lowest surface energy of 27 endings of 9 low-index faces that aren't polar, each in its smallest cell, at chemical potentials midway between those of the film's equilibria with its two neighbouring solids. In rev-vdW-DF2's tests of this slab with Cl, CO and an adatom, a finer k-mesh than the energies' moved an energy of adsorption by up to 0.01 eV (0.9%), a wider cell (where the site was the same) by 0.01 eV (0.9%), and more held layers by 0.04 eV (2.9%), where the percentages are of those energies' mean size.", "method": "Plane-wave PAW DFT in our DFT code. rev-vdW-DF2 made the structures and vibrations, from starts that learned potentials proposed, and r²SCAN+rVV10, optB88-vdW and RPBE are single points on those structures. optB88-vdW is close kin to rev-vdW-DF2, so their agreement shows little, and RPBE has no dispersion, so it binds large fragments too weakly. A star marks what is adsorbed. Each fragment is alone in its cell on a clean face, where a film that grows is crowded and rough. Energies are electronic, with no zero-point energy unless they say so. The slab is Al60Ni30, with its lowest 50 atoms held, in a cell of 1.21 nm² by 25 Å, with a dipole correction. Its k-mesh is 2×2 shifted for structures and 3×3 for energies, which are extrapolated from a Gaussian smearing of 0.2 eV. Each energy had a search for lower electronic states. rev-vdW-DF2's also tested for a magnet, and the other methods have spin only where it found one. Wavenumbers are with the slab held still, so by the reduced mass the stretch of a bond to one of its atoms is too low, by up to about half where that atom is much the lighter. Reactants and products are each at their lowest found, and apart, from runs that aren't among those timed here. Atoms count as bonded within 1.22 times the sum of their covalent radii plus 0.1 Å, and hollows of different stacking aren't told apart.", "search": "The learned potential PET-MAD began 18 scans and 40 guesses with the bonds half made, and refined the lowest, which it also tried at 24 other places. Another learned potential climbed from 32 copies of the lowest tops. DFT tried 3 of the lowest paths, and a lower one may exist. Moves between sites and conformers are taken to be faster than the step. One calculator jumped between all these structures, which is the likely cause of any warning on its trajectory's energy.", "known_errors": ["Against 15 barriers of small molecules on Ru, Rh, Ir and NiAl, derived from measurements (three are those of functionals that match molecular beams, one of them RPBE), the mean absolute error was 0.41 eV (46% of the mean size) in rev-vdW-DF2, 0.50 (55%) in r²SCAN+rVV10, 0.35 (39%) in optB88-vdW and 0.16 (18%) in RPBE. On average rev-vdW-DF2 put the 7 from the gas 0.56 eV (77%) too low, the 5 splittings on the surface 0.29 eV (31%) too low and the 3 recombinations 0.28 eV (22%) too high. In rev-vdW-DF2, 29 differences between them of over 0.2 eV (0.87 on average) were 58% off, and 86% had the right sign. So rev-vdW-DF2 missed our pass mark (0.2 eV and 25%, with differences under 50% off and 85% right in sign). RPBE met it. Trends between faces are barely tested. No measured case had a halogen, a precursor or a large ligand, or was on Mo or a silicide.", "In all 26 whole reactions that were checked against tabulated enthalpies (of metal halides, carbonyls and RuO₄), all four methods put the way from the gaseous precursor to the film too far uphill, by a mean 1.6 to 1.9 eV a molecule (47% to 57% of the mean size). Their spread doesn't show this error, and how it's shared among the steps is unknown.", "A random 162 steps were searched again on PET-MAD alone, about three times as hard and from another seed. In rev-vdW-DF2 its top was over 0.1 eV lower (about 14% of a typical barrier) in 24, and that much higher in 11. Only 10 of the lower ones were converged saddles that lead to the products, and those were at most 0.5 eV lower.", "As a test of the program alone, VASP made r²SCAN+rVV10 single points on the same structures for 1099 steps of smaller fragments without spin. Its barriers differed from our DFT code's by a mean 0.004 eV (0.6% of their mean size), and by at most 0.03."], "outcome": "The top is a saddle that was converged on DFT's forces, with a negative curvature along its mode. DFT relaxations from its two sides gave the structures before and after it. Those could stop at 0.05 eV/Å, so either may be a shelf and no true minimum.", "top_above_the_reactants_eV": {"rev-vdW-DF2": 0.24, "r²SCAN+rVV10": 0.35, "optB88-vdW": 0.24, "RPBE": -0.23, "range": "0.58 eV, 219% of their mean size (0.11 eV without RPBE)"}, "reaction_energy_eV": {"rev-vdW-DF2": -0.02, "r²SCAN+rVV10": 0.0, "optB88-vdW": 0.0, "RPBE": -0.59, "range": "0.59 eV, 387% of their mean size (0.02 eV without RPBE)", "signs": "too near zero to tell"}, "rates": {"about": "By transition-state theory, at kT/h over the highest in free energy of the top and the two sides, with no tunnelling, diffusion or count of equivalent paths. Where two fragments meet, a constant is per site, and is to be multiplied by both coverages. The adsorbate's atoms vibrate harmonically on a rigid slab, with imaginary modes and those under 50 cm⁻¹ raised to that, which understates the entropy of what is loosely bound.", "°C": [200, 300, 400], "forward": {"rev-vdW-DF2_zero_point_change_to_the_top_eV": 0.04, "rev-vdW-DF2_prefactor_over_the_top_at_300_°C_per_s": "1.8e+14", "log10_rate_constant_per_s": {"rev-vdW-DF2": [11.2, 11.8, 12.2], "r²SCAN+rVV10": [10.0, 10.8, 11.4], "optB88-vdW": [11.2, 11.8, 12.2], "RPBE": [13.0, 13.1, 13.1], "range": [3.0, 2.3, 1.7], "range_without_RPBE": [1.2, 1.0, 0.8]}}, "backward": {"rev-vdW-DF2_zero_point_change_to_the_top_eV": 0.0, "rev-vdW-DF2_prefactor_over_the_top_at_300_°C_per_s": "2.3e+12", "log10_rate_constant_per_s": {"rev-vdW-DF2": [9.6, 10.1, 10.4], "r²SCAN+rVV10": [8.6, 9.3, 9.7], "optB88-vdW": [9.8, 10.2, 10.6], "RPBE": [5.4, 6.4, 7.1], "range": [4.4, 3.8, 3.5], "range_without_RPBE": [1.2, 0.9, 0.9]}}}, "in_rev-vdW-DF2": {"apart": {"AlH(Cp)*": "Al to 4 Al; C to 1 Al (×2); H to 1 Al", "Al(Cp)*": "Al to 4 Al", "H*": "H to 1 Al"}, "along_the_path": {"before": {"eV_against_the_top_on_the_structures_mesh": -0.08, "parting_Al1–H12_Å": 1.88, "bonded": "Al to 3 Al; H to 1 Al"}, "top": {"eV_against_the_top_on_the_structures_mesh": 0.0, "parting_Al1–H12_Å": 2.69, "bonded": "Al to 2 Al; H to 1 Al"}, "after": {"eV_against_the_top_on_the_structures_mesh": -0.15, "parting_Al1–H12_Å": 4.27, "bonded": "Al to 4 Al; H to 1 Al"}}, "at_the_top": {"bonds_to_the_slab_Å": {"Al1–Al(s)": [2.68, 2.69], "H12–Al(s)": [1.64]}, "own_bonds_Å": {"Al1–C2": 2.24, "Al1–C4": 2.24, "C2–C4": 1.43, "Al1–C6": 2.29, "C4–C6": 1.42, "Al1–C8": 2.33, "C6–C8": 1.42, "Al1–C10": 2.31, "C2–C10": 1.42, "C8–C10": 1.42}, "bader_charge_e": -0.74, "bader_charges_e": {"Al1": 0.76, "C2": -0.24, "C4": -0.23, "C6": -0.21, "C8": -0.19, "C10": -0.19}, "work_function_eV": {"clean": 3.87, "with_it": 3.64}, "largest_move_of_a_slab_atom_Å": 0.4, "wavenumbers_cm-1": "43i 23 34 43 104 114 221 234 400 416 460 584 586 782 787 809 838 839 877 880 1002 1004 1052 1054 1117 1245 1341 1344 1419 1419 1628 3131 3135 3147 3148 3158", "structure_Å": "Al1 0.00 0.00 2.37; C2 -0.98 -0.42 4.34; H3 -2.01 -0.78 4.36; C4 -0.58 0.95 4.31; H5 -1.24 1.81 4.29; C6 0.84 0.98 4.25; H7 1.46 1.87 4.18; C8 1.32 -0.36 4.25; H9 2.35 -0.67 4.17; C10 0.19 -1.23 4.31; H11 0.22 -2.31 4.28; H12 -2.57 0.61 1.86; Al(s) 0.50 -1.48 0.18; Al(s) -0.04 1.39 0.08; Al(s) -2.85 0.52 0.25"}}, "notes": ["In RPBE the top lies below the reactants or the products, so the barrier is only the rise to the higher of those."], "run_times": ["a search for a fragment's poses with the learned potential PET-MAD (102 atoms): 811 s on 16 vCPUs (AMD EPYC).", "a search for a step's saddles with the learned potential PET-MAD (102 atoms): 1,078 s on 16 vCPUs (AMD EPYC).", "rev-vdW-DF2 search for a saddle and its ends in our DFT code, with the learned potential PET-MAD choosing the steps, 2 runs (102 atoms): 449 to 674 s each on 16 vCPUs (AMD EPYC, Intel Xeon).", "rev-vdW-DF2 relaxation of a slab in our DFT code (90 atoms): 31 s on 16 vCPUs (AMD EPYC).", "rev-vdW-DF2 single point on a slab in our DFT code, with a search for lower electronic states, 3 runs (90 to 102 atoms): 43 to 650 s each on 16 vCPUs (AMD EPYC, Intel Xeon).", "r²SCAN+rVV10 single point on a slab in our DFT code, with a search for lower electronic states, 2 runs (90 to 102 atoms): 135 to 309 s each on 16 vCPUs (AMD EPYC, Intel Xeon).", "optB88-vdW single point on a slab in our DFT code, with a search for lower electronic states, 2 runs (90 to 102 atoms): 32 to 66 s each on 16 vCPUs (AMD EPYC, Intel Xeon).", "RPBE single point on a slab in our DFT code, with a search for lower electronic states, 2 runs (90 to 102 atoms): 42 s each on 16 vCPUs (AMD EPYC).", "searches for saddles and their ends with a learned potential, and not DFT (102 atoms): 19 s on one shared H100.", "rev-vdW-DF2 force constants of an adsorbate by finite differences in our DFT code, 2 runs (102 atoms): 1,046 to 1,302 s each on 16 vCPUs (Intel Xeon)."]}